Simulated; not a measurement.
{"formula": "PtScF6", "space_group": "P-1", "property": "electric field gradients and quadrupole couplings", "method": {"name": "r²SCAN", "program": "dft", "known_error": "In our tests on 74 crystals, none a known magnet or with a U, 83 quadrupole couplings lay typically 10% from the measured ones, but small ones can be far off, and in four salts with nearly degenerate d orbitals Fe's Mössbauer splittings were mostly 1.6 to 3 times too large."}, "notes": ["The gradients are for atoms at rest. Vzz is the tensor's principal value of largest size. A coupling is the size of eQVzz/h, for the isotope's tabulated quadrupole moment Q (Stone, IAEA, INDC(NDS)-0833, 2021). A site's number counts its element's sites in the structure's order.", "Spin–orbit coupling is left out, which can move the gradients at and beside Pt. In our tests it moved some heavy elements' by next to nothing, and Bi's in Bi₂Se₃ by over half.", "The gradients are those of the magnetic state, whose order, uneven filling of the orbitals or slight distortion can give a site a gradient or an asymmetry that the structure's symmetry forbids. Where it makes a site's atoms differ, the largest is given. An NQR line leaves out the hyperfine field of that order, which would split it.", "The remaining notes are on the crystal's structure and ground state.", "The magnetic orders were compared without spin–orbit coupling, which is strong on Pt, and can change which is lowest.", "r²SCAN can choose the wrong magnetic order, or give one to a crystal that really has none."], "caution": "The crystal's structure or ground state is in some doubt; see the notes after the results.", "values": {"sites": {"Pt": {"Vzz_1e21_V_per_m2": null}, "Sc": {"Vzz_1e21_V_per_m2": -5.18, "asymmetry": 0.1, "Vzz_axis": "towards a neighbouring F", "isotope": "45Sc", "quadrupole_coupling_size_MHz": 27.5, "highest_NQR_line_MHz": 5.9}, "F1": {"Vzz_1e21_V_per_m2": 18.1, "asymmetry": 0.14}, "F2": {"Vzz_1e21_V_per_m2": 17.8, "asymmetry": 0.12}, "F3": {"Vzz_1e21_V_per_m2": 9.52, "asymmetry": 0.18}}}, "structure": {"cell": {"a": 5.12, "b": 5.118, "c": 5.557, "alpha": 63.66, "beta": 89.53, "gamma": 61.51}, "sites": [["Pt", "1a", 0, 0, 0], ["Sc", "1f", 0.5, 0, 0.5], ["F", "2i", 0.1168, 0.1323, 0.2464], ["F", "2i", 0.2369, 0.149, 0.7485], ["F", "2i", 0.4112, 0.4688, 0.2664]], "relaxed_in": "r²SCAN", "starting_structure": "a calculated one from the Alexandria database"}, "ground_state": {"method": "r²SCAN", "program": "dft", "energy_above_hull_meV_per_atom": 81, "magnetic_order": "antiferromagnetic"}, "notes_on_the_results": {"notes": ["In 10²¹ V/m², Vzz comes out as −22.1 (asymmetry 0.01) at Pt. That isn't given as a value, since it's what is left of large parts that cancel, on which our codes have disagreed.", "The remaining notes are on the crystal's structure and ground state.", "Without a U, the gap in r²SCAN of a compound with moments on an open d shell can be several times too narrow."]}, "run_times": {"this_property": ["r²SCAN single point with electric field gradients (16 atoms, 192 k-points, spin-polarised): 19 s on 16 vCPUs (AMD EPYC)."]}}